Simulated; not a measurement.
{"material": "Pd₃Sn on BAs(001)", "family": "metallic compounds on III–V and II–VI semiconductors", "design": {"semiconductor": "BAs", "face": "(001)", "contact": "Pd3Sn"}, "name": "Pd₃Sn on BAs(001)", "semiconductor": "BAs", "semiconductor_face": "(001)", "contact": "Pd3Sn", "contact_structure": "relaxed from COD 9004160", "contact_space_group": "Pm-3m", "spin": "none, so any magnetic order is left out", "terminating_element": null, "segregated_element": null, "method": "Periodic cells of alternating semiconductor and contact, each with two interfaces and its own orientation of the contact, which takes the strain. The learned potential PET-MAD chose each cell's endings and arrangement. Our DFT code then relaxed all but the semiconductor's middle in r²SCAN (PAW, 480 eV). A barrier joins r²SCAN's Fermi level to the bulk's HSE06 band edges through the electrostatic potential in that middle, with spin–orbit coupling in the valence edge. It and the interface energy are means of the cell's two interfaces. The interface energy is against the bulk semiconductor and the strained contact, whose strain energy is the learned potential's, at the chemical potentials given, which are in the middle of any range that is left free, and against the pure element for any added atoms. That with no reservoir has each cell at the potentials that favour it least, of those that the two crystals allow. A relaxation has settled once its forces are under 0.12 eV/Å and the next step promises under 0.03 eV, or once they are under 0.35 eV/Å and two steps have gained under 0.03 eV.", "check_against_measurements": {"summary": "This method failed its comparison with measurements on such contacts. Against 47 published barriers of cleanly laid contacts on III–V crystals, nearly all pure metals and two on an antimony-covered face, it was 0.30 eV off (root mean square), and 0.19 eV too low on average. The difference between two contacts on one crystal was 0.22 eV off, which is worse than the 0.17 eV of predicting none, though the difference between two semiconductors under one metal did beat that. These compounds, the ordered alloys and interface energies are unchecked. So these values are this method's, and aren't known to be a real contact's.", "properties": {}}, "notes": ["with one cell, the barrier is that of the arrangement found, and another search could give a different one", "arsenic's chemical potential is against its layers as r²SCAN relaxed them, which lie much further apart than in grey arsenic", "every interface is clean and at 0 K; the search lets the outer 3 to 4 Å of each crystal mix, which for a reactive metal can take up most or all of the contact, as that may be only 11 Å thick", "the search is short and can miss the lowest arrangement, and the barriers have no image lowering or band bending", "the k-mesh is shifted to leave out the zone's centre, so states at a band's very edge aren't sampled; a negative barrier means that the Fermi level lies in the band, and its size is rough", "VASP supplied the band edges' small steps from the k-mesh to the true extrema, and the spin–orbit shift"], "caution": "Some of these results are doubtful; see the notes after them.", "electron_barrier_eV": 1.48, "hole_barrier_eV": 0.28, "hse06_band_gap_eV": 1.76, "interface_energy_J_per_m2": 0.88, "interface_energy_with_no_reservoir_J_per_m2": 1.15, "values_are": "means over the cells", "cells_without_a_result": 0, "barrier_standard_error_eV": 0.14, "barrier_standard_error_is": "from the 0.14 eV by which such a contact's cells usually scatter", "chemical_potentials_against_the_elements_eV": {"B": -0.1, "As": -0.1, "Pd": -0.36, "Sn": -1.08}, "cells": [{"contact_face": "(110)", "contact_strains_percent": [3.6, -2.4], "area_angstrom2": 68.7, "formula": "As62B54Pd40Sn12", "electron_barrier_eV": 1.48, "hole_barrier_eV": 0.28, "interface_energy_J_per_m2": 0.88, "rough_electron_barriers_at_the_semiconductors_upper_and_lower_faces_from_the_field_in_its_middle_eV": [1.4, 1.56], "k_mesh": [4, 4, 1], "largest_force_eV_per_angstrom": 0.057, "relaxation_settled": true, "thickest_mixed_layer_angstrom": 0.3, "contact_atoms": 52, "contact_atoms_over_3.6_angstrom_from_the_semiconductors": 31, "structure_from_the_learned_potential": {"lattice_angstrom": [[6.769, 0.0, 0.0], [0.0, 10.154, 0.0], [1.003, -3.093, 36.699]], "species": ["Pd", "Pd", "Pd", "Pd", "Pd", "Pd", "Sn", "Pd", "Sn", "Sn", "Pd", "Pd", "Pd", "Pd", "As", "Pd", "Pd", "Pd", "As", "As", "As", "As", "As", "As", "B", "B", "B", "B", "B", "B", "As", "As", "As", "As", "As", "As", "B", "B", "B", "B", "B", "B", "As", "As", "As", "As", "As", "As", "B", "B", "B", "B", "B", "B", "As", "As", "As", "As", "As", "As", "B", "B", "B", "B", "B", "B", "As", "As", "As", "As", "As", "As", "B", "B", "B", "B", "B", "B", "As", "As", "As", "As", "As", "As", "B", "B", "B", "B", "B", "B", "As", "As", "As", "As", "As", "As", "B", "B", "B", "B", "B", "B", "As", "As", "As", "As", "As", "As", "B", "B", "B", "B", "B", "B", "As", "As", "As", "As", "As", "As", "B", "B", "B", "B", "B", "B", "As", "As", "As", "As", "As", "As", "As", "Pd", "Pd", "Pd", "Pd", "Pd", "Sn", "Sn", "Pd", "Pd", "Sn", "Pd", "Pd", "Pd", "Pd", "Pd", "Pd", "Pd", "Pd", "Pd", "Pd", "Sn", "Sn", "Sn", "Pd", "Pd", "Pd", "Pd", "Pd", "Pd", "Pd", "Pd", "Pd", "Sn", "Sn", "Sn"], "cartesian_positions_angstrom": [[4.936, 5.807, -13.777], [2.68, 9.195, -13.788], [0.424, 7.529, -13.639], [2.675, 4.042, -13.65], [0.349, 2.44, -13.641], [4.882, 0.787, -13.569], [0.373, 9.994, -12.344], [0.456, 5.018, -12.352], [4.904, 3.293, -12.316], [2.65, 6.543, -12.312], [4.947, 8.337, -12.267], [2.496, 1.492, -12.234], [4.791, 5.701, -11.036], [2.463, 8.902, -11.03], [4.246, 0.344, -10.982], [0.279, 7.181, -10.712], [0.245, 2.96, -10.692], [2.871, 3.702, -10.631], [0.024, 5.082, -9.176], [3.384, 1.853, -9.022], [0.009, 1.324, -8.939], [3.423, 5.457, -8.918], [0.001, 8.748, -8.9], [3.308, 8.082, -8.869], [1.655, 5.126, -7.84], [5.142, 5.122, -7.814], [5.072, 1.686, -7.801], [1.714, 1.609, -7.799], [5.048, 8.476, -7.767], [1.657, 8.452, -7.679], [1.702, 3.384, -6.666], [5.106, 3.403, -6.639], [5.018, 0.014, -6.571], [5.123, 6.777, -6.569], [1.631, 6.751, -6.542], [1.734, 10.146, -6.531], [3.385, 0.0, -5.329], [3.395, 3.389, -5.433], [3.382, 6.761, -5.399], [-0.011, 0.004, -5.395], [0.016, 3.393, -5.419], [-0.011, 6.768, -5.328], [3.387, 1.71, -4.188], [3.386, 5.07, -4.204], [3.387, 8.45, -4.179], [0.0, 1.701, -4.203], [-0.0, 5.066, -4.182], [-0.003, 8.473, -4.178], [5.077, 8.461, -2.992], [5.077, 1.692, -2.992], [5.077, 5.077, -2.992], [1.692, 8.461, -2.992], [1.692, 1.692, -2.992], [1.692, 5.077, -2.992], [5.077, 0.0, -1.795], [5.077, 3.384, -1.795], [5.077, 6.769, -1.795], [1.692, 0.0, -1.795], [1.692, 3.384, -1.795], [1.692, 6.769, -1.795], [0.0, 6.769, -0.598], [0.0, 0.0, -0.598], [0.0, 3.384, -0.598], [3.384, 6.769, -0.598], [3.384, 0.0, -0.598], [3.384, 3.384, -0.598], [0.0, 8.461, 0.598], [0.0, 1.692, 0.598], [0.0, 5.077, 0.598], [3.384, 8.461, 0.598], [3.384, 1.692, 0.598], [3.384, 5.077, 0.598], [1.692, 5.077, 1.795], [1.692, 8.461, 1.795], [1.692, 1.692, 1.795], [5.077, 5.077, 1.795], [5.077, 8.461, 1.795], [5.077, 1.692, 1.795], [1.692, 6.769, 2.992], [1.692, 0.0, 2.992], [1.692, 3.384, 2.992], [5.077, 6.769, 2.992], [5.077, 0.0, 2.992], [5.077, 3.384, 2.992], [3.385, 3.384, 4.193], [3.385, 6.768, 4.193], [3.385, -0.002, 4.192], [-0.002, 3.383, 4.183], [-0.002, 6.767, 4.184], [-0.001, -0.002, 4.182], [3.387, 5.077, 5.393], [3.386, 8.461, 5.393], [3.386, 1.689, 5.391], [-0.002, 5.074, 5.377], [-0.002, 8.461, 5.373], [-0.002, 1.69, 5.374], [1.68, 1.687, 6.573], [1.677, 8.459, 6.574], [1.681, 5.073, 6.576], [5.091, 8.464, 6.582], [5.086, 1.688, 6.583], [5.087, 5.076, 6.587], [1.681, 3.378, 7.767], [1.675, 6.767, 7.769], [1.668, 10.15, 7.769], [5.1, 6.776, 7.78], [5.09, 3.378, 7.782], [5.09, 10.152, 7.788], [3.382, 6.774, 8.918], [3.364, 10.141, 8.928], [3.377, 3.372, 8.945], [0.011, 3.382, 8.994], [0.01, 6.768, 9.023], [0.006, 0.002, 9.024], [3.386, 5.095, 10.091], [3.356, 8.454, 10.109], [3.367, 1.657, 10.125], [0.018, 5.052, 10.224], [0.008, 1.717, 10.23], [0.011, 8.466, 10.253], [4.981, 8.442, 11.332], [5.034, 5.049, 11.334], [5.034, 1.705, 11.341], [1.764, 5.086, 11.354], [1.722, 1.706, 11.412], [1.772, 8.462, 11.433], [4.942, 6.74, 12.482], [4.929, 10.145, 12.513], [4.706, 3.375, 12.524], [2.109, 3.428, 12.539], [1.898, 0.032, 12.64], [1.813, 6.739, 12.644], [6.733, 9.486, 14.008], [6.626, 7.022, 14.116], [3.542, 6.36, 14.429], [3.511, 0.65, 14.451], [5.798, 2.703, 14.585], [1.34, 4.402, 14.641], [5.813, 5.134, 15.897], [1.373, 1.912, 15.91], [3.58, 3.506, 15.959], [5.89, 0.288, 15.989], [3.614, 8.602, 15.962], [1.478, 6.9, 16.163], [5.856, 7.784, 17.232], [1.359, 9.474, 17.327], [3.598, 0.983, 17.31], [3.721, 6.013, 17.327], [5.866, 2.738, 17.389], [1.367, 4.385, 17.424], [3.615, 8.596, 18.741], [5.917, 5.262, 18.806], [1.35, 1.824, 18.748], [1.351, 6.936, 18.816], [3.617, 3.53, 18.753], [5.868, 0.128, 18.772], [3.594, 6.068, 20.133], [5.871, 2.684, 20.157], [1.376, 9.45, 20.188], [1.369, 4.348, 20.232], [3.616, 1.0, 20.164], [5.849, 7.77, 20.185], [1.333, 6.939, 21.603], [3.632, 3.524, 21.597], [5.878, 0.14, 21.56], [5.903, 5.222, 21.6], [1.393, 1.829, 21.576], [3.614, 8.619, 21.603]]}, "structure_relaxed_in_r2scan": {"lattice_angstrom": [[6.769, 0.0, 0.0], [0.0, 10.154, 0.0], [1.062, -3.127, 36.71]], "species": ["Pd", "Pd", "Pd", "Pd", "Pd", "Pd", "Sn", "Pd", "Sn", "Sn", "Pd", "Pd", "Pd", "Pd", "As", "Pd", "Pd", "Pd", "As", "As", "As", "As", "As", "As", "B", "B", "B", "B", "B", "B", "As", "As", "As", "As", "As", "As", "B", "B", "B", "B", "B", "B", "As", "As", "As", "As", "As", "As", "B", "B", "B", "B", "B", "B", "As", "As", "As", "As", "As", "As", "B", "B", "B", "B", "B", "B", "As", "As", "As", "As", "As", "As", "B", "B", "B", "B", "B", "B", "As", "As", "As", "As", "As", "As", "B", "B", "B", "B", "B", "B", "As", "As", "As", "As", "As", "As", "B", "B", "B", "B", "B", "B", "As", "As", "As", "As", "As", "As", "B", "B", "B", "B", "B", "B", "As", "As", "As", "As", "As", "As", "B", "B", "B", "B", "B", "B", "As", "As", "As", "As", "As", "As", "As", "Pd", "Pd", "Pd", "Pd", "Pd", "Sn", "Sn", "Pd", "Pd", "Sn", "Pd", "Pd", "Pd", "Pd", "Pd", "Pd", "Pd", "Pd", "Pd", "Pd", "Sn", "Sn", "Sn", "Pd", "Pd", "Pd", "Pd", "Pd", "Pd", "Pd", "Pd", "Pd", "Sn", "Sn", "Sn"], "cartesian_positions_angstrom": [[4.872, 5.864, -13.807], [2.617, 9.224, -13.818], [0.384, 7.547, -13.622], [2.628, 4.042, -13.645], [0.318, 2.436, -13.632], [4.824, 0.804, -13.575], [0.333, 10.015, -12.405], [0.381, 5.027, -12.391], [4.884, 3.331, -12.346], [2.602, 6.535, -12.361], [4.899, 8.368, -12.275], [2.465, 1.485, -12.207], [4.726, 5.73, -11.08], [2.388, 8.898, -11.026], [4.182, 0.322, -10.934], [0.212, 7.147, -10.73], [0.234, 3.019, -10.702], [2.913, 3.65, -10.618], [0.038, 5.097, -9.156], [3.389, 1.825, -9.012], [0.018, 1.358, -8.956], [3.434, 5.399, -8.924], [0.033, 8.732, -8.908], [3.341, 8.095, -8.882], [1.673, 5.124, -7.834], [5.153, 5.116, -7.819], [5.089, 1.674, -7.806], [1.706, 1.603, -7.796], [5.074, 8.475, -7.78], [1.684, 8.451, -7.688], [1.704, 3.381, -6.66], [5.115, 3.398, -6.64], [5.032, 0.004, -6.573], [5.136, 6.778, -6.576], [1.644, 6.757, -6.54], [1.739, 10.138, -6.527], [3.394, -0.002, -5.332], [3.399, 3.384, -5.436], [3.394, 6.763, -5.404], [-0.004, -0.001, -5.393], [0.02, 3.388, -5.417], [-0.003, 6.769, -5.33], [3.39, 1.706, -4.191], [3.39, 5.07, -4.21], [3.39, 8.448, -4.181], [0.001, 1.697, -4.203], [0.001, 5.065, -4.184], [-0.002, 8.471, -4.176], [5.077, 8.461, -2.992], [5.077, 1.692, -2.992], [5.077, 5.077, -2.992], [1.692, 8.461, -2.992], [1.692, 1.692, -2.992], [1.692, 5.077, -2.992], [5.077, 0.0, -1.795], [5.077, 3.384, -1.795], [5.077, 6.769, -1.795], [1.692, 0.0, -1.795], [1.692, 3.384, -1.795], [1.692, 6.769, -1.795], [0.0, 6.769, -0.598], [0.0, 0.0, -0.598], [0.0, 3.384, -0.598], [3.384, 6.769, -0.598], [3.384, 0.0, -0.598], [3.384, 3.384, -0.598], [0.0, 8.461, 0.598], [0.0, 1.692, 0.598], [0.0, 5.077, 0.598], [3.384, 8.461, 0.598], [3.384, 1.692, 0.598], [3.384, 5.077, 0.598], [1.692, 5.077, 1.795], [1.692, 8.461, 1.795], [1.692, 1.692, 1.795], [5.077, 5.077, 1.795], [5.077, 8.461, 1.795], [5.077, 1.692, 1.795], [1.692, 6.769, 2.992], [1.692, 0.0, 2.992], [1.692, 3.384, 2.992], [5.077, 6.769, 2.992], [5.077, 0.0, 2.992], [5.077, 3.384, 2.992], [3.386, 3.384, 4.195], [3.386, 6.77, 4.194], [3.385, -0.002, 4.193], [-0.002, 3.384, 4.184], [-0.002, 6.768, 4.185], [-0.0, -0.001, 4.183], [3.386, 5.079, 5.395], [3.385, 8.462, 5.396], [3.384, 1.689, 5.393], [-0.002, 5.074, 5.379], [-0.002, 8.462, 5.373], [-0.003, 1.691, 5.376], [1.679, 1.689, 6.576], [1.674, 8.459, 6.577], [1.681, 5.073, 6.578], [5.092, 8.465, 6.584], [5.086, 1.69, 6.586], [5.087, 5.077, 6.591], [1.683, 3.378, 7.77], [1.673, 6.767, 7.77], [1.667, 10.151, 7.769], [5.097, 6.779, 7.783], [5.088, 3.378, 7.785], [5.088, 10.153, 7.79], [3.378, 6.774, 8.917], [3.361, 10.141, 8.928], [3.377, 3.374, 8.951], [0.012, 3.385, 8.995], [0.008, 6.769, 9.026], [0.006, 0.006, 9.024], [3.39, 5.096, 10.094], [3.347, 8.454, 10.107], [3.362, 1.655, 10.128], [0.018, 5.057, 10.218], [0.012, 1.716, 10.223], [0.011, 8.472, 10.255], [4.969, 8.433, 11.33], [5.036, 5.047, 11.345], [5.038, 1.702, 11.337], [1.764, 5.094, 11.352], [1.72, 1.712, 11.43], [1.771, 8.472, 11.449], [4.944, 6.737, 12.492], [4.946, 10.133, 12.492], [4.715, 3.357, 12.54], [2.105, 3.446, 12.554], [1.897, 0.046, 12.669], [1.806, 6.735, 12.643], [6.708, 9.467, 14.012], [6.631, 7.011, 14.138], [3.536, 6.378, 14.442], [3.574, 0.651, 14.438], [5.845, 2.735, 14.613], [1.351, 4.459, 14.658], [5.804, 5.141, 15.937], [1.375, 1.931, 15.943], [3.581, 3.482, 15.941], [5.884, 0.306, 15.974], [3.572, 8.608, 15.986], [1.48, 6.886, 16.177], [5.835, 7.784, 17.231], [1.338, 9.479, 17.354], [3.595, 0.96, 17.317], [3.714, 5.994, 17.351], [5.864, 2.734, 17.401], [1.375, 4.379, 17.441], [3.607, 8.591, 18.743], [5.927, 5.271, 18.809], [1.358, 1.816, 18.76], [1.343, 6.95, 18.822], [3.616, 3.524, 18.749], [5.864, 0.13, 18.79], [3.593, 6.065, 20.142], [5.86, 2.678, 20.153], [1.381, 9.439, 20.205], [1.365, 4.335, 20.247], [3.617, 0.98, 20.173], [5.839, 7.789, 20.194], [1.318, 6.917, 21.586], [3.621, 3.512, 21.586], [5.902, 0.161, 21.581], [5.902, 5.201, 21.598], [1.4, 1.824, 21.576], [3.623, 8.615, 21.606]]}}], "notes_on_the_results": {"notes": ["in cell 1 the two interfaces together are rich in the semiconductor's anions, as the search could choose among a face's endings and add atoms; a real contact with fewer to draw on could have another barrier", "at hole barriers under 0.23 eV the Fermi level is inside r²SCAN's own valence band, whose holes may hold the barrier up", "the search could add or remove atoms at the chemical potentials given, as if from a reservoir, and the interface energy includes what that gained; had the two crystals been their only source, with pure elements left over, the same cells would give 1.15 J/m², or less if those elements reacted in turn"]}, "run_times": ["structure search with the learned potential PET-MAD, 2 runs (145 to 168 atoms): 753 to 850 s each on 16 vCPUs (AMD EPYC).", "r²SCAN relaxation in our DFT code (168 atoms): 308 s on 16 vCPUs (Intel Xeon).", "r²SCAN single point in our DFT code (168 atoms): 1,261 s on 16 vCPUs (AMD EPYC)."]}